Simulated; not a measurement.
{"material": "amorphous Co₇₁P₂₁Mo₈", "nominal_atomic_percent": {"Co": 71.0, "Mo": 8.0, "P": 21.0}, "how_its_cells_were_made": "The learned potential PET-OMat-S 1.0 cooled 4 melts of about 100 atoms (starting temperature 1800 to 1900 K) at 20 to 21 K/ps, with its pressure corrected to DFT's, to 45% of their starting temperature, and then to 300 K in a few ps. VASP, in r²SCAN at one k-point, with collinear spin from a ferromagnetic start, then relaxed each glass's atoms and volume at 0 K. So fast a quench leaves more disorder than a real glass has, and the composition may really crystallise or unmix.", "cell": "Number 2 of 4. One cell's values scatter about the glass's.", "atoms_in_the_cell": {"Co": 71, "Mo": 8, "P": 21}, "structure": {"method": "A learned potential's quench, relaxed in r²SCAN by VASP.", "cubic_cell_side_angstrom": 10.375, "positions_angstrom": {"Co": [[3.98, 7.22, 9.15], [4.42, 8.78, 5.04], [8.05, 4.1, 3.84], [4.62, 9.76, 0.21], [7.76, 6.92, 1.18], [0.82, 4.57, 8.98], [5.05, 5.27, 7.51], [9.42, 3.06, 8.26], [6.71, 0.39, 9.62], [2.67, 10.37, 1.61], [2.34, 8.48, 3.09], [8.11, 9.11, 2.92], [5.1, 2.39, 6.93], [8.91, 3.1, 5.92], [3.64, 4.0, 6.05], [1.56, 4.08, 2.82], [1.04, 1.06, 0.1], [4.51, 1.82, 4.77], [7.05, 8.47, 5.58], [2.65, 7.96, 6.93], [2.63, 5.56, 7.67], [4.01, 4.28, 3.75], [9.6, 3.41, 1.87], [4.71, 8.97, 2.52], [8.66, 7.22, 9.1], [10.04, 7.36, 2.66], [3.12, 5.44, 1.65], [7.11, 6.65, 7.45], [4.56, 1.19, 8.83], [6.35, 8.09, 9.41], [0.78, 9.16, 1.07], [9.93, 5.33, 5.0], [2.94, 3.19, 8.45], [4.34, 4.74, 9.98], [3.48, 2.46, 2.27], [2.26, 2.73, 4.53], [0.84, 7.53, 4.94], [0.43, 1.36, 5.28], [9.24, 7.42, 6.63], [5.19, 6.69, 1.09], [5.41, 2.39, 0.55], [7.42, 1.56, 7.61], [1.12, 1.26, 7.98], [6.88, 1.94, 5.33], [9.24, 5.27, 7.63], [3.92, 6.71, 3.6], [7.98, 6.67, 3.93], [5.88, 6.38, 5.33], [1.04, 1.71, 2.53], [7.12, 3.98, 7.39], [6.66, 0.37, 1.81], [8.33, 9.23, 0.27], [10.23, 9.59, 9.26], [5.9, 3.99, 5.19], [6.11, 2.68, 3.03], [2.1, 3.42, 0.44], [8.56, 10.37, 5.42], [5.89, 10.36, 6.62], [9.44, 0.55, 1.46], [2.94, 7.88, 0.85], [6.05, 5.36, 3.13], [2.06, 5.38, 4.98], [6.31, 10.32, 4.22], [9.0, 1.09, 9.48], [5.23, 7.88, 7.13], [7.48, 3.02, 9.63], [7.27, 4.32, 1.37], [9.05, 4.93, 10.14], [0.65, 5.56, 1.1], [3.38, 10.37, 6.78], [2.76, 0.46, 3.88]], "Mo": [[0.96, 3.75, 6.68], [0.23, 9.91, 3.55], [7.95, 9.3, 7.85], [2.37, 9.59, 9.18], [0.38, 9.4, 6.85], [8.59, 1.53, 3.53], [6.65, 5.54, 9.55], [1.02, 7.33, 8.99]], "P": [[6.37, 8.7, 1.1], [2.16, 9.27, 5.22], [8.94, 5.44, 2.3], [2.73, 2.01, 6.6], [7.69, 2.16, 1.23], [2.42, 5.67, 9.98], [5.48, 3.28, 8.87], [4.96, 4.26, 1.62], [0.02, 2.98, 10.25], [0.79, 6.3, 6.75], [7.81, 5.31, 5.76], [4.75, 0.79, 2.75], [9.23, 8.34, 4.69], [1.63, 6.39, 3.07], [9.85, 7.47, 0.5], [9.5, 1.13, 7.09], [6.03, 7.66, 3.6], [10.3, 3.25, 4.13], [4.73, 9.43, 8.44], [3.23, 1.56, 0.1], [3.82, 6.38, 5.92]]}}, "density": {"method": "The volume that VASP's r²SCAN gave after the learned potential's quench.", "known_error": "Against 31 measured amorphous metals it was 3% high on average, and its root-mean-square error in a change was 9%.", "g_per_cm3": 8.33}}